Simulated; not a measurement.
{"material": "monolayer MoSSe (Se side down) on Pd(111)", "family": "contacts to monolayer semiconductors", "design": {"channel": "Se-down-MoSSe", "contact": "Pd", "face": null}, "system": "monolayer MoSSe (Se side down) on Pd(111)", "channel": "MoSSe (Se side down)", "contact": "Pd", "contact_structure": "fcc", "contact_face": "(111)", "method": "One unstrained sheet on a slab of the contact, relaxed in r²SCAN+rVV10 by our DFT code, with 0.1 eV of Gaussian smearing, from a structure that the learned potential PET-MAD had chosen and relaxed. The free sheet's HSE06 band edges, with spin–orbit shifts from r²SCAN in VASP, are placed by the electrostatic potential at the sheet's innermost atoms. The values are the cells' weighted mean.", "check_against_measurements": {"summary": "Against published spectra of 18 monolayers on clean conductors (such as those of Bruix et al.), hole barriers were 0.20 eV off (root mean square, and 0.64 at worst), and the change from one channel to another 0.13 eV off, while three monolayer transistors' electron barriers (Xing et al. and Liu et al.) were 0.16 to 0.63 eV under the calculated ones. The change from one contact to another is much less sure: in those spectra it was 0.23 eV off, no better than predicting no change (0.20), and in devices, mostly of thicker flakes that were calculated as one sheet, it was 0.34 eV off against 0.42, a gain that rests on one laboratory's series, with only 5 of 14 large calculated changes measured at half their size or more. One more measured contact gave no result, as its relaxation didn't settle. A later comparison, with one spectrum each of MoSSe, WSSe, PtTe₂, phosphorene, arsenene and PbI₂ (such as that of Sakano et al.), was worse: their hole barriers were 0.38 eV off (0.73 for phosphorene), and a change of channel 0.41 eV, against 0.73 for predicting none. Beyond those, only the dichalcogenides of Mo and W, PtSe₂, InSe and GaSe were compared. The other properties, the metallic compounds and most of the other contacts weren't.", "properties": {"electron barrier": {"bar": "missed, with an error of 0.23 eV in a change of contact in spectra, against 0.20 for predicting no change, though it met the bar in devices and, over all the spectra, for a change of channel", "least_change_taken_as_resolved": "0.45 eV"}, "hole barrier": {"bar": "missed, with an error of 0.23 eV in a change of contact in spectra, against 0.20 for predicting no change, though it met the bar in devices and, over all the spectra, for a change of channel", "least_change_taken_as_resolved": "0.45 eV"}}, "failed": {"a barrier's change between two contacts, against spectra": "an error in a change of 0.23 eV, against a bar of 0.40 and 0.20 for predicting no change, though it beat that against devices"}}, "limits": "This is an ideal, clean and static contact to an undoped sheet, unlike a metal that is evaporated straight onto one. The free sheet's edges are moved rigidly, which leaves out the contact's screening of the gap and the mixing of their states. Barriers read from transistors can be far lower. Only pure Fe, Co and Ni have spin, and no charge density wave is looked for, though a contact's free top layer can relax into one. The sheet can shift one thin slab's work function by up to about 0.3 eV.", "notes": ["its edges are moved with the potential at its middle, so once carriers enter a band that lies on one side, the barriers can be off by about 0.3 eV"], "caution": "Some of these results are doubtful; see the notes after them.", "definitions": "The electron barrier is the sheet's conduction edge less the Fermi level, and the hole barrier the Fermi level less its valence edge. The spacing is between the two facing planes of atoms. The work of separation parts the two without letting either relax.", "free_sheet": {"structure": "Janus 2H", "lattice_A": [3.237, 3.237], "ionisation_energy_eV": 5.588, "electron_affinity_eV": 3.641}, "values": {"electron_barrier_eV": 1.142, "hole_barrier_eV": 0.806, "work_function_of_slab_underside_eV": 5.282, "vacuum_level_change_on_adding_sheet_eV": 0.186, "rigid_work_of_separation_J_per_m2": 1.286, "spacing_between_outer_planes_A": 2.399}, "cells": [{"contact_thickness": "4 planes", "contact_strains": [0.0192, 0.0192], "area_A2": 27.22, "weight": 0.5, "values": {"electron_barrier_eV": 1.172, "hole_barrier_eV": 0.776, "work_function_of_slab_underside_eV": 5.302, "vacuum_level_change_on_adding_sheet_eV": 0.2, "rigid_work_of_separation_J_per_m2": 1.267, "spacing_between_outer_planes_A": 2.409}, "largest_force_eV_per_A": 0.008, "structure_from_learned_potential": {"cell_A": [[0.0, 5.606, 0.0], [-4.855, -2.803, 0.0], [0.0, 0.0, 26.251]], "symbols": ["Mo", "S", "Se", "Mo", "S", "Se", "Mo", "S", "Se", "Pd", "Pd", "Pd", "Pd", "Pd", "Pd", "Pd", "Pd", "Pd", "Pd", "Pd", "Pd", "Pd", "Pd", "Pd", "Pd"], "positions_A": [[-3.221, -0.004, 17.725], [-3.23, 1.87, 19.25], [-3.201, 1.853, 16.017], [0.014, -0.004, 17.711], [0.014, 1.856, 19.25], [0.015, 1.89, 16.018], [-1.604, 2.801, 17.723], [-1.596, 4.673, 19.251], [-1.625, 4.655, 16.015], [0.004, 2.777, 13.656], [-2.448, 1.407, 13.654], [0.002, -0.002, 13.674], [-2.409, -1.39, 13.655], [-4.046, 1.402, 11.432], [-1.618, 2.803, 11.432], [-4.046, -1.402, 11.432], [-1.618, 0.0, 11.432], [-3.237, 2.803, 9.229], [-0.809, 4.204, 9.229], [-3.237, 0.0, 9.229], [-0.809, 1.402, 9.229], [-2.428, -1.402, 7.0], [0.0, 0.0, 7.0], [-2.428, 1.402, 7.0], [0.0, 2.803, 7.0]]}, "structure_after_dft": {"cell_A": [[0.0, 5.606, 0.0], [-4.855, -2.803, 0.0], [0.0, 0.0, 26.251]], "symbols": ["Mo", "S", "Se", "Mo", "S", "Se", "Mo", "S", "Se", "Pd", "Pd", "Pd", "Pd", "Pd", "Pd", "Pd", "Pd", "Pd", "Pd", "Pd", "Pd", "Pd", "Pd", "Pd", "Pd"], "positions_A": [[-3.222, -0.003, 17.759], [-3.226, 1.869, 19.275], [-3.204, 1.854, 16.049], [0.014, -0.003, 17.75], [0.014, 1.861, 19.275], [0.015, 1.887, 16.048], [-1.604, 2.8, 17.757], [-1.599, 4.671, 19.275], [-1.623, 4.659, 16.048], [0.003, 2.78, 13.65], [-2.449, 1.411, 13.65], [-0.001, 0.0, 13.606], [-2.409, -1.388, 13.65], [-4.046, 1.402, 11.407], [-1.618, 2.803, 11.407], [-4.046, -1.402, 11.407], [-1.618, 0.0, 11.407], [-3.237, 2.803, 9.217], [-0.809, 4.204, 9.217], [-3.237, 0.0, 9.217], [-0.809, 1.402, 9.217], [-2.428, -1.402, 6.998], [0.0, 0.0, 6.998], [-2.428, 1.402, 6.998], [0.0, 2.803, 6.998]]}}, {"contact_thickness": "5 planes", "contact_strains": [0.0192, 0.0192], "area_A2": 27.22, "weight": 0.5, "values": {"electron_barrier_eV": 1.112, "hole_barrier_eV": 0.835, "work_function_of_slab_underside_eV": 5.261, "vacuum_level_change_on_adding_sheet_eV": 0.172, "rigid_work_of_separation_J_per_m2": 1.305, "spacing_between_outer_planes_A": 2.388}, "largest_force_eV_per_A": 0.003, "structure_from_learned_potential": {"cell_A": [[0.0, 5.606, 0.0], [-4.855, -2.803, 0.0], [0.0, 0.0, 28.467]], "symbols": ["Mo", "S", "Se", "Mo", "S", "Se", "Mo", "S", "Se", "Pd", "Pd", "Pd", "Pd", "Pd", "Pd", "Pd", "Pd", "Pd", "Pd", "Pd", "Pd", "Pd", "Pd", "Pd", "Pd", "Pd", "Pd", "Pd", "Pd"], "positions_A": [[-3.253, 0.001, 19.941], [-3.261, 1.874, 21.467], [-3.231, 1.857, 18.231], [-0.017, -0.0, 19.928], [-0.017, 1.861, 21.466], [-0.016, 1.894, 18.234], [-1.636, 2.804, 19.94], [-1.628, 4.677, 21.467], [-1.656, 4.659, 18.234], [0.002, 2.778, 15.874], [-2.447, 1.406, 15.875], [0.002, -0.003, 15.895], [-2.41, -1.391, 15.872], [-4.046, 1.402, 13.646], [-1.618, 2.803, 13.646], [-4.046, -1.402, 13.646], [-1.618, 0.0, 13.646], [-3.237, 2.803, 11.433], [-0.809, 4.204, 11.433], [-3.237, 0.0, 11.433], [-0.809, 1.402, 11.433], [-2.428, -1.402, 9.229], [0.0, 0.0, 9.229], [-2.428, 1.402, 9.229], [0.0, 2.803, 9.229], [-1.618, 0.0, 7.0], [-4.046, -1.402, 7.0], [-1.618, 2.803, 7.0], [-4.046, 1.402, 7.0]]}, "structure_after_dft": {"cell_A": [[0.0, 5.606, 0.0], [-4.855, -2.803, 0.0], [0.0, 0.0, 28.467]], "symbols": ["Mo", "S", "Se", "Mo", "S", "Se", "Mo", "S", "Se", "Pd", "Pd", "Pd", "Pd", "Pd", "Pd", "Pd", "Pd", "Pd", "Pd", "Pd", "Pd", "Pd", "Pd", "Pd", "Pd", "Pd", "Pd", "Pd", "Pd"], "positions_A": [[-3.256, 0.001, 19.958], [-3.259, 1.872, 21.472], [-3.238, 1.858, 18.244], [-0.018, 0.001, 19.949], [-0.02, 1.865, 21.472], [-0.017, 1.891, 18.245], [-1.637, 2.804, 19.954], [-1.633, 4.674, 21.471], [-1.656, 4.663, 18.246], [0.001, 2.782, 15.862], [-2.446, 1.41, 15.862], [0.002, -0.001, 15.843], [-2.409, -1.39, 15.862], [-4.046, 1.402, 13.624], [-1.618, 2.803, 13.624], [-4.046, -1.402, 13.624], [-1.618, 0.0, 13.624], [-3.237, 2.803, 11.425], [-0.809, 4.204, 11.425], [-3.237, 0.0, 11.425], [-0.809, 1.402, 11.425], [-2.428, -1.402, 9.233], [0.0, 0.0, 9.233], [-2.428, 1.402, 9.233], [0.0, 2.803, 9.233], [-1.618, 0.0, 7.018], [-4.046, -1.402, 7.018], [-1.618, 2.803, 7.018], [-4.046, 1.402, 7.018]]}}], "notes_on_the_results": {"notes": ["the sheet is polar, so its ionisation energy and affinity are those of the side that faces the contact; on the free sheet's far side the vacuum level differs from that side's by +0.74 eV, in r²SCAN", "the sheet is chemically bound, by over 1 J/m², so mixed states may lie in its gap, and the barriers only say where the free sheet's edges would lie"]}, "run_times": ["starting structure from the learned potential PET-MAD, 2 runs (25 to 29 atoms): 22 to 28 s each on 16 vCPUs (AMD EPYC).", "r²SCAN+rVV10 relaxation in our DFT code, 2 runs (25 to 29 atoms): 99 to 121 s each on 16 vCPUs (AMD EPYC).", "r²SCAN+rVV10 single point in our DFT code, 2 runs (25 to 29 atoms): 130 to 162 s each on 16 vCPUs (Intel Xeon).", "r²SCAN+rVV10 single points on the whole and its two parts in our DFT code, 2 runs (25 to 29 atoms): 56 to 69 s each on 16 vCPUs (AMD EPYC)."]}